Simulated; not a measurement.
{"formula": "In4Ga4Sn", "space_group": "I4/mmm", "property": "plasma frequency and Fermi velocity", "method": {"name": "r²SCAN", "program": "The DFT code and BoltzTraP2 26.3.1", "known_error": "In our tests on 28 metals, its plasma frequencies missed the measured ones by 13% in the median and were mostly too high, most of all in the magnets Fe and FeSn, at 1.7 and 2.6 times the measured."}, "notes": ["The sums over the Fermi surface are at 300 K, without spin–orbit coupling. The plasma frequency is Drude's, unscreened. All electrons are taken to have one mean free path λ, which isn't calculated. Correlations that make electrons heavier are left out.", "The remaining notes are on the crystal's structure and ground state.", "r²SCAN puts grey tin, the reference for Sn, about 0.1 eV per atom too far below white tin, the metal (against the real difference in Mehl et al., arXiv:2010.07168). So a metal's formation energy can be about 0.1 eV too high for each Sn atom, as our fit to measured intermetallics also finds, with a wide scatter. That changes its energy above the hull only where elemental Sn is a competing phase."], "caution": "Some of these results are doubtful; see the notes after them.", "structure": {"cell": {"a": 9.044, "c": 5.025}, "sites": [["In", "8h", 0.3272, 0.3272, 0], ["Ga", "8i", 0.3484, 0, 0], ["Sn", "2a", 0, 0, 0]], "relaxed_in": "r²SCAN", "starting_structure": "a calculated one from the Alexandria database"}, "values": {"plasma_frequency_eV": 9.43, "rms_fermi_velocity_1e5_m_per_s": 14.0, "resistivity_times_mean_free_path_1e-16_ohm_m2": 8.19, "lowest_plasma_frequency_eV": 9.29, "highest_plasma_frequency_eV": 9.69, "resistivity_times_mean_free_path_along_best_axis_1e-16_ohm_m2": 7.72, "resistivity_times_mean_free_path_along_worst_axis_1e-16_ohm_m2": 8.45}, "ground_state": {"method": "r²SCAN", "program": "dft", "energy_above_hull_meV_per_atom": 116, "magnetic_order": "none"}, "notes_on_the_results": {"notes": ["The plasma frequency is 9.29 eV in the ab plane and 9.69 along c, with a root mean square of 9.43. On their own k-mesh, these sums have 0.39 states per eV and atom at the Fermi level.", "The resistivity times λ is 8.45 × 10⁻¹⁶ Ω m² in the ab plane and 7.72 along c, with a harmonic mean of 8.19.", "A check of the slopes at some points suggests that the interpolation makes the plasma frequency about 3% too low."]}, "run_times": {"this_property": ["r²SCAN single point with band energies (9 atoms, 256 k-points, bands at 46 k-points): 12 s on 4 vCPUs (AMD EPYC).", "r²SCAN single point with band energies, 18 runs (9 atoms, 256 k-points): from 10 s (bands at 120 k-points) to 58 s (bands at 2,313 k-points) on 16 vCPUs (AMD EPYC), summing to 9.2 min.", "BoltzTraP2, band interpolation and Boltzmann transport, 5 runs (9 atoms): from 15 s (8 bands, 120 irreducible k-points) to 31 s (8 bands, 1,765 irreducible k-points) on 4 vCPUs (Intel Xeon), summing to 93 s.", "BoltzTraP2, band interpolation and Boltzmann transport, 2 runs (9 atoms, 8 bands): 2.0 min (4,626 irreducible k-points) and 17 min (12,669 irreducible k-points) on 32 vCPUs (AMD EPYC).", "Together these used 13 vCPU-hours."]}}